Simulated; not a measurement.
{"formula": "ScPS", "space_group": "Pnma", "property": "orbital make-up of the electronic states", "method": {"name": "r²SCAN, with Löwdin's projections of the states", "program": "our DFT code", "known_error": "In our tests on 61 crystals, our DFT code and VASP agreed within 0.05 eV on a centre and 1 point on a share nine times in ten, but another choice of orbitals often changes a share by 10 to 60% of itself, and typically moves a centre by 0.1 eV, or by 0.3 for an early metal's d and 0.7 for a metal's p."}, "notes": ["Our DFT code projects the states on free atoms' orbitals, made orthogonal by Löwdin's method, and our own script averages over energy, so counts and shares are approximate.", "A shell's centre is the mean energy of the middle 80% of its filled states, over all its element's atoms, and its marks are the means around their 10% and 90% points. Its count includes its share of the bonds, so a formally empty shell has one too.", "Energies are from the Fermi level, and states are counted down to −17 eV. A shell may have gaps between its marks, so its centre is a mean and needn't be a level. Weight in a distant band can pull a mark far out, and the centre too.", "Densities of states are of both spins, and are converged to about 5%, except beside narrow peaks and in dips. Those at the Fermi level are averaged over about 0.1 eV, so beside a steep edge they take in its tail.", "The rest of the states lies in shells that aren't named, such as most elements' outer s, or in no orbital, as between the atoms. Most metals' empty p shells aren't projected on, so their neighbours' counts and shares take in part of that weight.", "The d shell of Sc is wide enough to take in part of the neighbours' states, so its weight in the filled states and at the Fermi level can be too high."], "caution": "The crystal's structure or ground state is in some doubt; see the notes after the results.", "structure": {"cell": {"a": 6.642, "b": 3.49, "c": 8.821}, "sites": [["Sc", "4c", 0.2142, 0.25, 0.1655], ["P", "4c", 0.0966, 0.25, 0.4617], ["S", "4c", 0.0808, 0.25, 0.846]], "relaxed_in": "r²SCAN", "starting_structure": "a calculated one from the Alexandria database"}, "values": {"filled_shells": {"Sc 3d": {"electrons_per_atom": 1.8, "centre_eV": null, "lower_mark_eV": null, "upper_mark_eV": -1.2}, "P 3p": {"electrons_per_atom": 3.5, "centre_eV": null, "lower_mark_eV": null, "upper_mark_eV": -1.4}, "S 3p": {"electrons_per_atom": 4.7, "centre_eV": -3.47, "lower_mark_eV": -5.7, "upper_mark_eV": -1.7}}, "states_at_the_fermi_level_per_eV_per_atom": 0.043, "mean_states_per_eV_per_atom_in_ranges_from_the_fermi_level": {"−1.5 to 0 eV": 0.25, "−0.3 to 0 eV": 0.065, "0 to 0.3 eV": 0.023, "0 to 1.5 eV": 0.17}, "shares_at_the_fermi_level_percent": {"P 3p": 31, "Sc 3d": 28, "S 3p": 27, "the rest": 13}, "states_at_the_fermi_level_per_eV_per_atom_of_its_element": {"Sc 3d": 0.036, "P 3p": 0.041, "S 3p": 0.035}}, "ground_state": {"method": "r²SCAN", "program": "our DFT code", "energy_above_hull_meV_per_atom": 83, "magnetic_order": "none"}, "notes_on_the_results": {"notes": ["Part of Sc 3d lies far down, among the s bands, which pull its lower mark down to −9.8 eV, and can pull its centre too, which comes out at −3.32 eV, so neither is given as a value.", "Part of P 3p lies far down, among the s bands, which pull its lower mark down to −9.3 eV, and can pull its centre too, which comes out at −4.15 eV, so neither is given as a value.", "Within 1.5 eV of the Fermi level the density of states, per eV and atom and averaged over about 0.1 eV, is highest (0.74) at the upper end of that range. Within 1.5 eV of the Fermi level it is lowest (0.022) at +0.15 eV.", "The remaining notes are on the crystal's structure and ground state.", "Another structure of this formula, one built by analogy with a form of YPS, in space group Cmce, lies 52 meV per atom below the crystal.", "The ground state's bands, in r²SCAN, touch or overlap only slightly, and that functional can close a real gap."]}, "run_times": {"this_property": ["Our DFT code, r²SCAN single point with density of states (12 atoms, 240 k-points, 1,520-point k-mesh for the density of states): 18 s on 16 vCPUs (AMD EPYC)."]}}